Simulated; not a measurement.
{"formula": "BaYbFe4O7", "space_group": "P2_1", "property": "magnetic ordering temperature, exchange couplings and magnons", "method": {"name": "r²SCAN linear response, with a classical Monte Carlo", "program": "The DFT code and UppASD 6.0.2", "known_error": "On insulators it came within a fifth of the measured ordering temperature for 10 of 16 in our first test, but within a quarter for only 3 of 11 in a second, where it gave 0.5 to 5 times the measured one."}, "notes": ["The spins are turned slightly, with all the electrons free to relax, and the energy is mapped on E = −Σ J e·e over pairs of unit vectors, so a positive J favours parallel spins.", "The response is on a k-mesh of 256 points, with 272 empty bands and a smearing of 0.1 eV.", "The response leaves out the U with which the crystal was relaxed.", "The Curie–Weiss temperature is much rougher than an ordering temperature, and can have the wrong sign where couplings compete.", "An element's sites are numbered as they come in the structure.", "The remaining notes are on the crystal's structure and ground state.", "r²SCAN binds trivalent Yb too weakly, by about 0.6 eV for each Yb atom beyond its usual error, and divalent YbCl₂ by 0.4, in our tests against measurement. It also puts Yb's filled 4f levels too high, which narrows the gap of a compound of divalent Yb or closes it.", "Beside the open 4f shell of trivalent Ce, Eu or Yb, the gap in r²SCAN+U usually opens at the 4f levels, and was 4 to 8 times too narrow in our tests on five oxides.", "r²SCAN+U can choose the wrong magnetic order, or give one to a crystal that really has none.", "With a U, an order of the d orbitals can distort a crystal far more than it really does."], "caution": "The crystal's structure or ground state is in some doubt; see the notes after the results.", "values": {"curie_temperature_K": null}, "structure": {"cell": {"a": 6.232, "b": 9.126, "c": 6.285, "beta": 91.11}, "sites": [["Ba", "2a", 0.2363, 0, 0.2676], ["Yb", "2a", 0.2447, 0.2521, 0.7501], ["Fe", "2a", 0.0113, 0.8738, 0.771], ["Fe", "2a", 0.2384, 0.6273, 0.4911], ["Fe", "2a", 0.2845, 0.6313, 0.9715], ["Fe", "2a", 0.4987, 0.8706, 0.7339], ["O", "2a", 0.0279, 0.243, 0.4579], ["O", "2a", 0.0488, 0.7795, 0.0383], ["O", "2a", 0.2254, 0.4968, 0.7379], ["O", "2a", 0.2352, 0.4969, 0.2322], ["O", "2a", 0.2458, 0.0007, 0.7197], ["O", "2a", 0.4356, 0.2199, 0.0527], ["O", "2a", 0.461, 0.7716, 0.4431]], "relaxed_in": "r²SCAN+U (U = 2.5 eV on Fe)", "starting_structure": "a calculated one from the Materials Project"}, "ground_state": {"method": "r²SCAN+U", "program": "dft", "energy_above_hull_meV_per_atom": 30, "magnetic_order": "ferrimagnetic"}, "notes_on_the_results": {"notes": ["Because of the f moments of Yb, none of the figures below is given as a value.", "In this calculation it is a metal, although the ground state has a gap, so what follows are a metal's couplings and may be far from the insulator's. Its spins are Fe2 4.76, Fe3 4.03, Fe1 4.70 and Fe4 3.98 μB, with what they induce around them. The moments on Yb (0.62 μB), O2 (0.22 μB) and O7 (0.18 μB) count as induced, and not as spins. Spin–orbit coupling is left out, and the functional describes the f moments of Yb badly, so what follows may be far from the truth.", "The chief couplings in meV, each with the first atom's number of such neighbours and how their spins lie: Fe3–Fe4 −38.2 (1 at 2.98 Å, opposed), −12.4 (1 at 3.29 Å, opposed); Fe2–Fe3 −18.1 (1 at 3.03 Å, opposed); Fe3–Fe1 +40.1 (1 at 3.05 Å, parallel); Fe1–Fe4 −41.9 (1 at 3.05 Å, opposed), −15.2 (1 at 3.20 Å, opposed); Fe2–Fe4 −2.3 (1 at 3.13 Å, parallel); Fe2–Fe1 −27.3 (1 at 3.20 Å, opposed), −33.3 (1 at 3.22 Å, opposed). They are chosen by strength, number and nearness, and the strongest left out is Fe3–Fe1 −9.4 (1 at 3.41 Å, parallel).", "All of one atom's couplings add up to: Fe2 +93.0, Fe3 +113, Fe1 +148, Fe4 +107 meV. In such a sum each counts as positive where it favours this order. The model fades them out between 7 and 14 Å, and each sum is of the faded ones, though the chief couplings are given whole. In the model, parallel spins lie 103 meV per spin above this order, with the structure held.", "In the model this order is stable against every small turn, so no spiral, canting or other order lies lower.", "In a classical Monte Carlo (UppASD) it orders at 194 K, against 454 K in mean field. The Curie–Weiss temperature is −347 K.", "Magnons, by UppASD's linear spin-wave theory without anisotropy: their band is 81 meV wide, and long waves travel at 14 km/s in the fastest direction and 5.9 in the slowest. The higher magnons would be broadened by the electrons' spin flips.", "The remaining notes are on the crystal's structure and ground state.", "The crystal's relaxation began in space group I-4 with 13 atoms in the primitive cell, and didn't keep that symmetry.", "One compound that might be among its lowest competing phases, Yb₄Fe₉O₁₇ (structure by analogy, space group C2, with 30 atoms in its primitive cell), went uncalculated, so the energy above the hull may be too low.", "The lowest calculated mixture of competing phases rests on the fitted energy of Fe, with which that metal's compounds are usually off by 0.1 eV for each of its atoms, and seldom by over 0.3. Alloys and other metal-rich compounds of Fe are left out in r²SCAN+U, and one of them might lower the mixture.", "Against the structure on which the magnetic orders were first compared, the lowest one's relaxation strains the crystal by up to 2.4% and shifts atoms by up to 0.20 Å.", "The ground state's band edges weren't searched for again with spin–orbit coupling, so its gap with that may be too wide."]}, "run_times": {"this_property": ["r²SCAN single point (26 atoms, 36 k-points, spin-polarised, light settings): 3.5 min on 16 vCPUs (AMD EPYC).", "r²SCAN single point with exchange couplings (26 atoms, 256 k-points, spin-polarised): 3.0 h on 32 vCPUs (AMD EPYC).", "UppASD, classical Heisenberg Monte Carlo temperature scan with the model's ground state and spin waves (8 spins and 1,038 couplings per cell, supercells of some thousands of spins): 33 s on 16 vCPUs (AMD EPYC).", "Together these used 97 vCPU-hours."]}}